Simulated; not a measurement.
{"material": "amorphous N₃₆C₃₅Si₂₉ at 2.783 g/cm³", "nominal_atomic_percent": {"C": 35.0, "N": 36.0, "Si": 29.0}, "how_its_cells_were_made": "Learned potentials (NEPs) cooled 6 melts of about 100 atoms (starting temperature 4000 to 4600 K) at 8.8 to 10 K/ps, at the stated density. Of several coolings of each, the amorphous one of lowest energy was annealed by the learned potential PET-MAD. The amorphous ones were 6 from NEP89. VASP, in r²SCAN+rVV10 without spin, then relaxed each glass's atoms at 0 K. Springs hindered gas molecules from forming while it was hot. The density is an input. So fast a quench leaves far more dangling bonds than a real film has, and the composition may really crystallise or unmix.", "cell": "Number 4 of 6. One cell's values scatter about the glass's.", "atoms_in_the_cell": {"C": 35, "N": 36, "Si": 29}, "structure": {"method": "A learned potential's quench, last relaxed in r²SCAN+rVV10 by our DFT code.", "cubic_cell_side_angstrom": 10.124, "positions_angstrom": {"C": [[4.33, 7.37, 2.25], [5.01, 9.26, 8.43], [2.29, 4.61, 6.89], [5.82, 9.47, 9.65], [8.69, 1.52, 6.46], [3.6, 7.14, 8.88], [1.19, 5.32, 7.64], [7.06, 0.13, 7.9], [4.76, 4.96, 2.21], [8.14, 2.92, 6.45], [3.73, 8.46, 8.4], [5.96, 5.16, 1.52], [1.05, 9.38, 1.38], [6.53, 6.47, 1.58], [3.36, 5.17, 6.24], [3.01, 0.25, 0.47], [3.85, 9.42, 1.04], [6.24, 9.08, 1.94], [7.18, 9.82, 9.24], [5.77, 9.67, 7.34], [0.24, 2.73, 5.34], [8.35, 0.45, 7.22], [2.96, 0.67, 9.2], [3.3, 8.38, 1.88], [0.58, 3.83, 7.81], [0.42, 6.0, 6.57], [5.34, 9.42, 0.81], [1.85, 3.31, 7.16], [1.87, 8.26, 1.82], [1.69, 0.44, 1.03], [4.92, 6.74, 8.99], [5.75, 7.6, 2.01], [4.02, 6.05, 2.7], [9.78, 5.09, 5.9], [9.68, 3.7, 6.43]], "N": [[3.38, 1.72, 8.56], [7.37, 3.66, 9.28], [8.61, 6.09, 9.35], [6.08, 6.79, 8.88], [3.69, 2.02, 3.06], [2.18, 3.77, 2.14], [0.18, 3.55, 9.21], [8.84, 0.04, 2.93], [9.31, 7.53, 1.59], [7.83, 6.58, 4.62], [5.17, 7.19, 5.45], [0.72, 8.64, 7.83], [9.77, 1.5, 5.46], [1.07, 3.1, 4.3], [7.11, 5.4, 7.0], [3.05, 5.86, 3.71], [8.88, 4.72, 1.24], [6.41, 1.6, 4.14], [4.32, 9.87, 4.67], [4.06, 2.29, 5.72], [0.37, 5.77, 3.28], [2.88, 4.28, 9.56], [1.57, 0.39, 3.91], [8.26, 7.88, 7.17], [8.51, 9.53, 9.75], [9.84, 8.68, 5.12], [4.83, 2.85, 0.5], [7.05, 9.17, 4.8], [1.27, 1.73, 1.32], [2.37, 8.0, 5.49], [5.17, 3.59, 7.77], [8.31, 3.93, 3.8], [1.27, 5.75, 0.55], [5.89, 4.29, 5.04], [7.37, 2.35, 1.57], [2.33, 0.29, 6.55]], "Si": [[8.26, 6.39, 0.94], [8.29, 3.5, 2.21], [7.14, 3.07, 4.78], [7.09, 10.1, 3.3], [1.9, 1.97, 2.99], [4.68, 1.43, 4.34], [3.95, 3.33, 1.98], [1.48, 3.88, 0.45], [9.17, 9.14, 8.06], [8.23, 8.11, 5.39], [6.44, 5.91, 5.47], [7.65, 6.57, 8.06], [2.85, 1.86, 6.84], [1.7, 4.7, 3.54], [9.24, 9.26, 1.37], [6.9, 3.78, 7.67], [4.13, 3.22, 9.12], [8.88, 4.38, 9.67], [10.03, 0.07, 4.25], [0.79, 7.81, 6.21], [9.09, 5.44, 4.26], [6.45, 3.43, 0.63], [3.49, 6.66, 5.26], [0.73, 6.78, 1.84], [2.65, 9.67, 5.01], [4.6, 3.87, 6.12], [2.23, 9.49, 7.98], [2.18, 5.85, 9.21], [5.53, 8.97, 5.57]]}}, "density": {"method": "It's an input.", "g_per_cm3": 2.78}, "pressure": {"method": "The static pressure at that density, in r²SCAN+rVV10 by our DFT code.", "known_error": "It was within 1.5 GPa of VASP's in 19 films. It depends on the quench, and isn't a prediction of a deposited film's stress.", "gpa": -4.9}, "thermal_conductivity": {"method": "Calculated by the harmonic theory of Allen and Feldman, in r²SCAN+rVV10 without spin, by our plane-wave PAW DFT code. That relaxed the cell's atoms again at its volume, to 0.003 eV/Å, and found its force constants by perturbation theory, at 500 eV and the k-point (¼, ¼, ¼). They were interpolated to 4×4×4 wavevectors. The long-ranged forces of the Born charges are left out in this cell, where the filled and empty levels at that k-point, which may be a defect's, lie within 0.5 eV, and the levels there are smeared by 0.05 eV. A mode's diffusivity sums its couplings to the others by the heat flux, and we gave that sum's delta function a Gaussian's standard deviation of 2 meV, which is four spacings of the lower half of the modes. The modes have Bose–Einstein statistics, and the structure is frozen at every temperature. Anharmonicity, the long free paths of sound waves, any electrons' heat and a film's interfaces are left out.", "known_error": "It failed its check, and can read far too low. For 17 films of silicon nitride, silicon and carbon at room temperature, it gave a median 0.7 of the measured value, and 0.4 to 1.0 for eight in ten. It told them apart no better than one constant does. Hydrogenated silicon came out at a third of the measured value, and a bulk diamond-like carbon at under a tenth. Three carbon films read 0.8 to 1.5 at room temperature, and 0.4 to 0.9 at 100 K.", "cautions": ["Some of these results are doubtful; see the notes after them."], "at_300_k_w_per_m_k": 1.31, "along_x_y_and_z_at_300_k_w_per_m_k": [1.52, 1.26, 1.13], "by_temperature_w_per_m_k": {"100 K": 0.459, "150 K": 0.762, "200 K": 1.0, "250 K": 1.18, "300 K": 1.31, "400 K": 1.47, "500 K": 1.57, "600 K": 1.63}, "notes_on_the_results": {"cautions": ["In this cell, some interpolated modes away from Γ are imaginary, and are left out.", "In this cell, halving or doubling the Gaussian changes the value at 100 K by 22%."]}}, "run_times": ["r²SCAN+rVV10 relaxation, perturbation theory and Allen–Feldman sums in our DFT code (100 atoms): 469 s on 16 vCPUs (AMD EPYC)."]}